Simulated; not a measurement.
{"formula": "Ag2GeO3", "space_group": "Cmc2_1", "property": "spontaneous polarisation and its reversal", "method": {"name": "r²SCAN, with a search for a non-polar structure from which the Berry phase could be followed, at 0 K", "program": "The DFT code, with our own scripts for that search", "known_error": "In our tests on eight crystals a second program repeated the reference's energy within about 4 meV per atom, but those references all had sound paths to their crystals, and lay less than 200 meV per atom above them."}, "notes": ["The reference was relaxed with its symmetry held, and is given with its own axes, origin and order of sites.", "The search went on to far references, which take a large shear, or a shift of over 1.2 Å for some atom or 0.56 Å as a root mean square.", "Of four far references that were found, DFT was given only the two that a learned potential, PET-OMat, chose after relaxing each itself. No value here is the potential's.", "The remaining notes are on the crystal's structure and ground state.", "r²SCAN puts Cu's and Ag's filled d levels too high, so such a compound's gap is typically 0.8 to 1.5 eV too narrow, and can close."], "caution": "Some of these results are doubtful; see the notes after them.", "values": {"spontaneous_polarisation_μC_per_cm2": null, "switching_barrier_upper_bound_meV_per_atom": null, "polar_well_depth_upper_bound_meV_per_atom": null, "ideal_switching_field_upper_bound_MV_per_cm": null, "reference_energy_above_the_crystal_meV_per_atom": 87.2, "reference_structure": {"space_group": "Cmcm", "cell": {"a": 11.398, "b": 7.677, "c": 4.006}, "sites": [["Ag", "8g", 0.1756, 0.1235, 0.25], ["Ge", "4c", 0, 0.6425, 0.25], ["O", "4c", 0, 0.4067, 0.25], ["O", "8g", 0.1315, 0.7588, 0.25]]}}, "structure": {"cell": {"a": 9.841, "b": 6.78, "c": 5.134}, "sites": [["Ag", "8b", 0.1498, 0.093, 0], ["Ge", "4a", 0, 0.3605, 0.502], ["O", "4a", 0, 0.4026, 0.1563], ["O", "8b", 0.1485, 0.2372, 0.5809]], "relaxed_in": "r²SCAN", "starting_structure": "a calculated one from the Open Quantum Materials Database"}, "ground_state": {"method": "r²SCAN", "program": "dft", "energy_above_hull_meV_per_atom": 41, "magnetic_order": "none"}, "notes_on_the_results": {"notes": ["No polarisation or barrier is given. The reference is a non-polar structure halfway to the reversed crystal, but it has no gap, or one under 0.15 eV, in r²SCAN (whose gaps are usually too narrow). Each atom is taken straight to a nearby place of its kind in the reversed copy, so routes on which a group turns far, and most on which layers slide, aren't tried.", "With no path to it, a reference this high says little of how firmly the crystal is polar, and no depth is given for the polar well.", "A far one, in space group C2/c, lies 347 meV per atom above the crystal. It gives no polarisation, since it has no gap, or one under 0.15 eV, in r²SCAN (whose gaps are usually too narrow).", "A far one, in space group P222_1, lies 489 meV per atom above the crystal. It gives no polarisation, since it has no gap, or one under 0.15 eV, in r²SCAN (whose gaps are usually too narrow).", "The remaining notes are on the crystal's structure and ground state.", "Another structure of this formula, one from the Materials Project in space group P2_12_12_1, lies 26 meV per atom below the crystal."]}, "run_times": {"this_property": ["r²SCAN relaxation (12 atoms, 96 k-points, 14 steps): 40 s on 4 vCPUs (AMD EPYC).", "r²SCAN relaxation, 6 runs (12 atoms): from 11 s (294 k-points, 3 steps) to 37 s (540 k-points, 8 steps) on 16 vCPUs (AMD EPYC), summing to 1.9 min.", "r²SCAN single point, 2 runs (12 atoms): 10 s (540 k-points) and 13 s (648 k-points) on 16 vCPUs (AMD EPYC).", "r²SCAN single point (12 atoms, 560 k-points): 53 s on 4 vCPUs (AMD EPYC).", "The learned potential PET-OMat, screening of polarisation-switching paths (12 atoms, 4 paths): 3.1 min on 4 vCPUs (AMD EPYC).", "Together these used 55 vCPU-minutes."]}}